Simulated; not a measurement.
{"formula": "Cr2GaC", "space_group": "P6_3/mmc", "property": "the elastic constants, and the bulk, shear and Young's moduli", "method": {"name": "small strains, starting from the crystal as relaxed in AM05", "program": "VASP 6.6.1", "run_in": "AM05", "as_run": ["VASP strained the relaxed crystal, in AM05."], "in_general": "The cell is strained slightly along each independent direction, its atoms are relaxed, and the elastic constants are read from the stresses, in the ground state's own method and magnetic order. The moduli are Hill's means for a dense polycrystal at 0 K. They say how a perfect crystal gives at first, and nothing of when it yields or breaks. Our DFT code, VASP or ABINIT gives the forces and stresses, and our own scripts fit the constants to them. Outside our DFT code they also relax the atoms, and they correct VASP's stress for its cutoff."}, "notes": ["VASP strained the relaxed crystal, in AM05."], "values": {"bulk_modulus_in_GPa": 204, "shear_modulus_in_GPa": 134, "Young's_modulus_in_GPa": 330}, "structure": {"cell": {"a": 2.825, "c": 12.382}, "sites": [["Cr", "4f", "1/3", "2/3", 0.585], ["Ga", "2c", "1/3", "2/3", 0.25], ["C", "2a", 0, 0, 0]], "relaxed_in": "AM05", "starting_structure": "a calculated one from the Materials Project"}, "notes_on_the_results": {"notes": ["Elastic constants in GPa (atoms relaxed under strains of about 2%, x along a and y in the plane of a and b): C₁₁ = 361, C₁₂ = 91.2, C₁₃ = 142, C₃₃ = 377, C₄₄ = 149.", "A polycrystal, by Hill's mean: bulk modulus 204 GPa, shear modulus 134 GPa, Young's modulus 330 GPa, Poisson's ratio 0.23."]}, "run_times": {"this_calculation": ["The learned potential PET-OMat, finite-difference Hessian to precondition DFT's relaxation, 4 runs (8 atoms): 15 to 16 s each on 4 vCPUs (AMD EPYC), summing to 61 s.", "VASP, AM05 relaxation in a fixed cell for the elastic constants, 4 runs (8 atoms, 3,456 k-points, 3 steps): 6.4 to 61 min each on 16 vCPUs, summing to 1.9 h.", "Together these used 30 vCPU-hours."]}}